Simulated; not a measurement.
{"film": "amorphous In–Ga oxide (In:Ga = 1:1)", "defect": "one added H", "method": "Plane-wave PAW DFT in VASP 6.6.1, with the potentials In_d, Ga_d_GW, Zn, O and H, at 450 eV, in a periodic amorphous cell of about 72 metal atoms, made self-consistent at the one k-point (¼, ¼, ¼). Each run begins with a rough one in PBEsol, which in a charged cell gives a BRMIX warning, as it starts from neutral atoms. Every run is a single point at a structure that r²SCAN relaxed in our DFT code, in a cell that a learned potential had quenched. A defect's structure is a minimum from a search about one site. It needn't be the lowest there, nor its charge the stable one. The cell has one defect for about 100 O, and a uniform background cancels any charge. Its O are matched to the perfect film's by the least movement, which also names any vacant site, and a distance from the defect is from the nearest of that site and its H. r²SCAN and LAK are meta-GGAs, and HSE06 is a screened hybrid. A quadrupole coupling, as NMR sees it, is C_Q = eQV_zz/h, where V_zz is the largest principal value in size of the electric field gradient at the nucleus, with the atoms at rest and no spin. η is that tensor's asymmetry, from 0 to 1, and near 1 the sign of C_Q means little. Q is 2.85783 for ²H, −25.58 for ¹⁷O, 772 for ¹¹⁵In, 107 for ⁷¹Ga and 122 for ⁶⁷Zn, in mb (Pyykkö, Mol. Phys. 116, 1328, 2018), the last good to 8%. The cores are frozen, so their polarisation is left out. The atoms described are any H, any hydroxyl's O, the nearest metal to any H on metal and, where electrons are trapped, the nearby metal or pair of metals whose spheres gain most s electrons in r²SCAN. Beside an H, those must also match the metals that hold the electrons in our DFT code. If that leaves no O or no metal, the most changed one is added, which is that within 4 Å whose 1s level the defect moves most, up or down. In, Ga and Zn count as bonded to O within 2.65, 2.35 and 2.5 Å, and to H within 2.45, 2.2 and 2.25, and H to O within 1.3.", "film's_making": "The film is modelled by 8 cubic, periodic and stoichiometric cells of 180 atoms, with no surface and no hydrogen of their own. A learned potential cooled each from a melt, at 10 K/ps from 1,900 to 700 K, at no pressure. r²SCAN relaxed the cells to zero pressure, though a cube keeps a shear stress of about 1 GPa, and aged them: it put a vacancy (neutral, and +2) or a proton at each O, or a hydride beside each metal atom, relaxed, undid that and relaxed again, and kept any form that was over 0.04 eV lower with no O–O or metal–metal bond. A wider search can still find lower ones. A sputtered or ALD film isn't made so, and its structure may differ.", "known_errors": "Against PySCF's r²SCAN with all electrons in 11 small molecules, the gradients at In, Ga and Zn were on average 10 to 12% too small with the usual potentials, and 2 to 4% with semicore ones, which free the next s and p shells. With either they were about 4% too small at O, and 3% too large at H. In four cells of amorphous InGaZnO₄, semicore potentials raised In's by 10%, Ga's by 9% and Zn's by 4%. No value here is corrected for that. In five defects' cells with the usual potentials, a cutoff of 600 eV or four k-points moved an element's in r²SCAN by under 1% on average. No larger cell was tried, and no second code has repeated a film.", "lab_check": "Against seven measured couplings of Zn, Ga and O in crystalline oxides and hydroxides, r²SCAN's median miss was 20%, which misses our bar of 15%, LAK's 20% and HSE06's 18%. r²SCAN's were 20 to 26% too small at three Ga, 43% at the one Zn, and up to 17% too large at three O. With semicore potentials, which we tried afterwards, its median miss was 18%. We found none at In or H, or in a film.", "series": "Quadrupole couplings: added H atoms in amorphous In–Ga oxide (In:Ga = 1:1)", "cell": {"name": "cell 1, site 124", "atoms_with_no_defect": "In36 Ga36 O108", "side_Å": 13.14, "film's_density_g/cm³": 6.02}, "charge": "−1", "hydrogen_is": "a hydroxyl", "atoms_within_4_Å_of_the_defect_or_described_below,_by_their_numbers_in_this_cell,_xyz_in_Å": "H 180: 0.00 0.00 0.00; O 147: -0.72 0.22 0.64; O 108: 1.69 0.08 -0.06; Ga 51: -2.20 1.17 -0.10; Ga 59: 1.66 -1.19 1.44; In 29: 1.25 1.91 1.09; Ga 48: -1.56 -1.50 1.30; O 94: 0.15 -2.30 1.24; O 124: -0.97 2.74 0.17; O 97: 1.32 0.28 2.63; O 99: -0.87 -2.41 -1.55; O 132: -2.95 -0.74 0.13; Ga 64: 2.69 -0.73 -1.41; In 5: -0.66 1.20 -2.92; Ga 38: -0.14 -1.41 -2.99; In 12: 0.81 -3.21 -0.57; O 117: 1.62 -2.07 -2.30; O 72: 2.62 -2.32 0.16; O 154: -2.61 1.69 -1.88; O 166: -1.78 -1.04 3.12; O 146: 2.44 2.88 -0.38; O 128: -1.42 2.05 2.89", "about_this_form": ["Its H is bonded as at charge +1, and metals nearby trap the two further electrons. Except in Ga-rich films with no In, such forms nearly always lie over their site's form at +1 in HSE06, even with the Fermi level at the conduction edge.", "The film doesn't go back once this defect is undone, so its changes include a lasting rearrangement."], "nuclei": [{"nucleus": "²H of atom 180", "is": "a hydroxyl's H", "neighbours_(and_how_many_O_each_metal_has)": "nearest O at 0.985 and 1.70 Å; its O has Ga at 1.91 Å (5 O), Ga at 2.03 Å (5 O), In at 2.63 Å (7 O)", "C_Q_MHz": {"r²SCAN": 0.226, "LAK": 0.224, "HSE06": 0.227}, "η": {"r²SCAN": 0.07, "LAK": 0.07, "HSE06": 0.07}}, {"nucleus": "¹⁷O of atom 147", "is": "a hydroxyl's O", "neighbours_(and_how_many_O_each_metal_has)": "Ga at 1.91 Å (5 O), Ga at 2.03 Å (5 O), In at 2.63 Å (7 O); H at 0.985 Å", "from_the_defect_Å": 0.99, "in_the_perfect_film": "Ga at 1.86 Å (4 O), Ga at 1.90 Å (4 O), In at 2.07 Å (5 O)", "moved_from_there_Å": 2.77, "in_the_perfect_film_in_r²SCAN": {"C_Q_MHz": 5.69, "η": 0.53}, "C_Q_MHz": {"r²SCAN": -4.98, "LAK": -5.27, "HSE06": -4.98}, "η": {"r²SCAN": 0.73, "LAK": 0.66, "HSE06": 0.76}}, {"nucleus": "¹¹⁵In of atom 5", "is": "a metal with a share of the trapped electrons", "neighbours": "O at 2.08, 2.11 and 2.26 Å; nearest metal Ga at 2.65 Å", "from_the_defect_Å": 3.22, "in_the_perfect_film": "O at 2.04, 2.07, 2.15, 2.16 and 2.21 Å; nearest metal Ga at 2.86 Å", "moved_from_there_Å": 0.97, "s_electrons_gained_in_r²SCAN": 0.19, "in_the_perfect_film_in_r²SCAN": {"C_Q_MHz": -150, "η": 0.52}, "C_Q_MHz": {"r²SCAN": -413, "LAK": -423, "HSE06": -436}, "η": {"r²SCAN": 0.82, "LAK": 0.79, "HSE06": 0.79}}, {"nucleus": "⁷¹Ga of atom 38", "is": "a metal with a share of the trapped electrons", "neighbours": "O at 1.90, 1.90, 2.00 and 2.16 Å; nearest metal In at 2.65 Å", "from_the_defect_Å": 3.3, "in_the_perfect_film": "O at 1.83, 1.86, 1.86 and 1.94 Å; nearest metal In at 3.06 Å", "moved_from_there_Å": 0.36, "s_electrons_gained_in_r²SCAN": 0.05, "in_the_perfect_film_in_r²SCAN": {"C_Q_MHz": 12.9, "η": 0.27}, "C_Q_MHz": {"r²SCAN": 11.1, "LAK": 11.2, "HSE06": 11.5}, "η": {"r²SCAN": 0.33, "LAK": 0.39, "HSE06": 0.33}}], "other_atoms_within_4_Å": {"columns": "the atom (and its neighbours), its distance from the defect in Å, C_Q in MHz in the perfect film in r²SCAN, the same here in r²SCAN, LAK and HSE06, and η here in r²SCAN", "rows": ["O 108 (InGa2) 1.70 4.69 3.70 3.47 3.90 1.00", "Ga 51 (5 O, was 4 O) 2.49 -10.0 11.5 11.5 11.9 0.18", "Ga 59 (5 O) 2.50 15.6 13.5 13.6 13.9 0.61", "In 29 (7 O, was 6 O) 2.53 126 318 316 334 0.20", "Ga 48 (5 O, was 4 O) 2.53 14.6 -10.1 -10.1 -10.2 0.66", "O 94 (InGa2) 2.62 4.29 3.16 2.97 3.29 0.37", "O 124 (InGa3, was InGa2) 2.91 5.86 -2.03 -1.90 -2.12 0.73", "O 97 (In3Ga, was In2Ga) 2.95 3.76 3.69 3.51 3.84 0.39", "O 99 (In2Ga) 3.00 4.89 4.41 3.97 4.71 0.54", "O 132 (Ga3) 3.05 6.27 2.39 2.32 2.44 0.65", "Ga 64 (5 O) 3.12 -15.3 -13.5 -13.6 -13.9 0.49", "In 12 (5 O) 3.36 308 156 154 165 0.88", "O 117 (In2Ga2) 3.49 2.99 -2.46 -2.45 -2.48 0.64", "O 72 (In2Ga2) 3.50 2.65 2.87 2.80 2.93 0.57", "O 154 (In3Ga, was In2Ga) 3.63 5.64 4.58 4.32 4.77 0.64", "O 166 (InGa2) 3.74 5.97 5.98 5.59 6.22 0.54", "O 146 (In2Ga, was In3Ga) 3.80 2.65 3.65 3.42 3.81 0.77", "O 128 (In2Ga) 3.82 5.58 5.91 5.50 6.18 0.33"]}, "run_times": ["r²SCAN ground state, with core levels and field gradients, in VASP, 2 runs (180 to 181 atoms): 616 to 832 s each on 16 vCPUs (AMD EPYC, Intel Xeon).", "LAK ground state, with core levels and field gradients, in VASP (181 atoms): 610 s on 16 vCPUs (Intel Xeon).", "HSE06 ground state, with core levels and field gradients, in VASP (181 atoms): 3,793 s on 16 vCPUs (AMD EPYC)."]}